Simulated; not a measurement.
{"formula": "NaBa2Fe2N3", "space_group": "C2/c", "property": "Bader charges", "method": {"name": "r²SCAN, with Bader's analysis of the density", "program": "our DFT code", "known_error": "In our tests on over 100 crystals, our DFT code's and VASP's mean charges of an element differed by 0.01 e in the median, and by about 0.3 e at most, in perchlorates, where our DFT code's match a calculation with all the electrons."}, "notes": ["A Bader charge is not an oxidation state: in a salt it's usually smaller, and in an alloy it also counts how the atoms share the space.", "Our own script averages the atoms' charges, and gives any maximum of the density on a bond between two like atoms of a non-metal or metalloid to those atoms.", "The remaining notes are on the crystal's structure and ground state.", "r²SCAN can choose the wrong magnetic order, or give one to a crystal that really has none."], "caution": "The crystal's structure or ground state is in some doubt; see the notes after the results.", "values": {"mean_charges_e": {"Na": 0.77, "Ba": 1.32, "Fe": 0.69, "N": -1.59}, "mean_basin_volumes_Å3": {"Na": 9.4, "Ba": 27.1, "Fe": 15.7, "N": 16.6}}, "structure": {"cell": {"a": 6.787, "b": 11.837, "c": 7.22, "beta": 90.25}, "sites": [["Na", "4e", 0, 0.1926, 0.25], ["Ba", "8f", 0.2483, 0.4354, 0.4002], ["Fe", "8f", 0.1292, 0.2922, 0.894], ["N", "4e", 0, 0.6001, 0.25], ["N", "8f", 0.161, 0.1399, 0.9662]], "relaxed_in": "r²SCAN", "starting_structure": "a calculated one from the Open Quantum Materials Database"}, "ground_state": {"method": "r²SCAN", "program": "our DFT code", "energy_above_hull_meV_per_atom": 0, "magnetic_order": "antiferromagnetic"}, "notes_on_the_results": {"notes": ["The remaining notes are on the crystal's structure and ground state.", "Without a U, the gap in r²SCAN of a compound with moments on an open d shell can be several times too narrow."]}, "run_times": {"this_property": ["Our DFT code, r²SCAN single point with Bader charges (16 atoms, 144 k-points, spin-polarised): 96 s on 16 vCPUs (Intel Xeon)."]}}